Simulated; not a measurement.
{"material": "amorphous Ge₂₄Se₆₅S₁₁", "family": "selector and phase-change alloys", "design": {"base": "Se", "second": "Ge", "second_percent": 24, "third": "S", "third_percent": 11, "fourth": null, "fourth_percent": 0}, "nominal_atomic_percent": {"Ge": 24.0, "S": 11.0, "Se": 65.0}, "method": "One cell of this glass, which learned potentials quenched from the melt and DFT then relaxed. One cell's values scatter about the glass's. The melts were cooled under a load, which was chosen to bring six trial glasses near their measured densities. So fast a quench leaves more disorder than a real glass has, and the composition may really crystallise or unmix. VASP then calculated the cells in r²SCAN+rVV10 at one k-point, without spin. A cell counts as relaxed if no force is over 0.15 eV/Å. A learned potential proposes how the ions follow a strain or a field, and directions in which it slides are pinned. That can leave one cell's modulus a fifth too high. The moduli are Voigt's averages, an upper bound. Neighbours are counted within 0.4 Å of the sum of their covalent radii but not across four-membered rings, and their means are over the atoms. The mean bond length averages each kind of bond's median. The formation energy is from the elements' crystals and molecules, whose runs had their own cutoff and k-meshes, with no correction. The electrons' responses are plain r²SCAN's. The spectrum is of independent electrons on a finer mesh, with the empty bands raised by HSE06's shift. Tauc's line is fitted where α is 100,000 to 400,000 per cm. The index is at 1550 nm, from that spectrum alone. The index leaves out the defects' absorption, below the Tauc gap or under 0.25 eV in r²SCAN. A nearly gapless cell's index can be a fifth from the others'.", "check_against_measurements": {"summary": "Against measurements on chalcogenide films and glasses, this method's mean error, and its root-mean-square error in a change, were: density 3% low and 4% (32 cases, and 1 with no value); Young's modulus 14% low and 20% (32 cases); index 7% high and 11% (18 cases); dielectric constant κ 4% high and 24% (8 cases, and 2 with no value); Tauc gap 22% low and 29% (27 cases). Over amorphous materials of all sorts, they were 1% high and 2% for 50 bond lengths, and 1% high and 13% for 53 coordination numbers. Between like materials the Tauc gap did no better than predicting no change. There were too few cases to judge dielectric constant κ. No formation energy or thermal conductivity was compared.", "properties": {"density": {"bar": "met", "least_change_taken_as_resolved": "10%"}, "Young's modulus": {"bar": "missed, with an error in a change of 20%, against a bar of 13% and 44% for predicting no change", "least_change_taken_as_resolved": "22%"}, "refractive index": {"bar": "missed, with an error in a change of 11%, against a bar of 3.5% and 22% for predicting no change", "least_change_taken_as_resolved": "13%"}, "mean bond length": {"bar": "missed, with an error in a change of 2.7% among films, against a bar of 2% and 22% for predicting no change", "least_change_taken_as_resolved": "4%"}, "mean coordination number": {"bar": "missed, with an error in a change of 13% (15% among films), against a bar of 10% and 69% for predicting no change", "least_change_taken_as_resolved": "17%"}}, "failed": {"Tauc gap, between like materials": "an error in a change of 29%, against a bar of 9% and 24% for predicting no change"}}, "atoms_in_the_cell": {"Ge": 24, "S": 11, "Se": 65}, "density_g_per_cm3": 4.013, "youngs_modulus_gpa": 13.552, "mean_coordination": 2.48, "mean_bond_length_angstrom": 2.353, "formation_energy_ev_per_atom": -0.14, "static_dielectric_constant": 8.474, "refractive_index": 2.457, "tauc_gap_ev": 1.694, "bulk_modulus_gpa": 11.261, "shear_modulus_gpa": 5.215, "electronic_dielectric_constant": 6.04, "hse06_gap_between_levels_at_gamma_ev": 1.63, "failures": [], "structure_from_the_learned_potential": {"cubic_cell_side_angstrom": 14.458, "positions_angstrom": {"Ge": [[14.444, 1.789, 11.186], [2.343, 1.069, 9.291], [9.278, 6.048, 12.276], [6.843, 7.008, 8.883], [1.11, 6.172, 7.738], [6.312, 0.299, 2.393], [14.033, 2.786, 1.361], [6.274, 9.217, 6.384], [1.501, 12.471, 5.361], [3.934, 6.718, 6.862], [11.289, 2.179, 5.794], [2.385, 7.989, 13.935], [8.369, 7.809, 3.532], [11.569, 9.637, 10.048], [11.929, 2.086, 13.019], [12.843, 4.514, 6.867], [11.121, 9.39, 2.102], [8.686, 3.03, 12.236], [2.394, 0.886, 5.644], [1.238, 5.099, 0.869], [3.174, 11.159, 11.983], [14.431, 10.16, 2.744], [4.808, 12.488, 0.285], [9.823, 0.229, 3.552]], "S": [[11.738, 10.773, 0.492], [3.512, 13.374, 5.744], [1.118, 3.175, 14.24], [7.437, 12.794, 9.431], [10.817, 3.715, 7.356], [9.92, 1.183, 12.555], [14.356, 4.47, 8.524], [14.45, 4.6, 2.628], [2.231, 5.624, 5.875], [10.127, 2.41, 3.91], [5.805, 8.965, 8.555]], "Se": [[12.772, 3.468, 11.273], [13.89, 10.27, 0.401], [13.881, 7.823, 7.547], [6.302, 1.564, 4.415], [12.742, 13.905, 1.437], [3.961, 13.759, 9.557], [5.05, 3.351, 3.573], [2.897, 9.277, 1.451], [3.466, 5.601, 1.498], [9.332, 4.511, 10.485], [12.473, 9.832, 4.028], [5.694, 10.334, 14.239], [14.095, 11.32, 8.247], [1.913, 9.152, 11.938], [2.612, 12.554, 13.818], [11.082, 12.704, 11.526], [13.499, 2.854, 5.32], [11.319, 7.101, 1.466], [8.519, 14.176, 1.674], [5.911, 6.339, 11.01], [11.008, 14.448, 6.713], [7.27, 4.494, 2.974], [5.533, 10.776, 11.945], [3.023, 2.352, 7.421], [2.852, 7.174, 8.947], [1.322, 12.098, 3.029], [6.004, 3.292, 9.775], [8.068, 0.415, 9.103], [10.308, 6.354, 3.443], [12.658, 6.692, 5.905], [11.87, 10.594, 7.858], [11.742, 13.313, 3.45], [6.535, 11.555, 6.102], [9.362, 11.387, 12.34], [0.051, 0.462, 9.218], [5.906, 5.452, 7.27], [11.346, 7.237, 12.591], [13.597, 0.396, 12.938], [12.329, 7.396, 10.434], [2.584, 11.869, 9.813], [8.33, 8.077, 5.888], [9.132, 7.279, 8.871], [12.791, 11.09, 11.507], [8.845, 9.877, 2.434], [9.228, 9.729, 10.54], [5.376, 1.441, 0.525], [4.334, 8.451, 5.282], [6.679, 6.647, 2.31], [0.983, 10.452, 6.521], [0.324, 6.865, 14.081], [2.248, 2.505, 11.192], [8.879, 4.516, 14.074], [7.385, 7.539, 12.334], [6.146, 14.11, 13.637], [6.068, 1.397, 8.295], [9.009, 13.88, 5.627], [8.199, 11.553, 7.802], [6.363, 2.437, 11.897], [0.229, 14.348, 5.997], [0.13, 0.669, 2.261], [1.435, 8.303, 3.008], [2.586, 2.077, 3.69], [4.895, 12.825, 2.612], [11.797, 3.149, 0.666], [4.057, 6.28, 13.789]]}}, "structure_relaxed_by_dft": {"cubic_cell_side_angstrom": 14.409, "positions_angstrom": {"Ge": [[0.086, 1.952, 11.078], [2.382, 1.235, 9.092], [9.264, 6.223, 12.146], [6.478, 6.604, 8.645], [0.904, 6.222, 7.599], [6.263, 0.076, 2.471], [13.922, 2.931, 1.333], [6.079, 9.433, 6.752], [1.361, 12.378, 5.249], [3.661, 6.863, 6.606], [11.244, 1.853, 5.801], [2.677, 8.077, 13.785], [8.256, 7.502, 4.022], [11.721, 9.844, 10.263], [11.936, 2.299, 12.901], [12.67, 4.323, 6.87], [10.928, 9.228, 2.544], [8.642, 3.183, 11.923], [2.314, 0.849, 5.437], [1.336, 5.158, 0.756], [3.357, 11.257, 11.658], [14.306, 9.896, 2.835], [4.794, 12.52, 0.116], [9.741, 14.148, 3.782]], "S": [[11.468, 10.554, 0.848], [3.401, 13.25, 5.583], [1.065, 3.212, 14.133], [7.56, 13.369, 9.75], [10.764, 3.3, 7.467], [9.934, 1.4, 12.358], [14.359, 4.35, 8.353], [0.021, 4.794, 2.517], [1.904, 5.939, 5.589], [9.813, 1.961, 4.1], [5.717, 8.719, 8.811]], "Se": [[12.818, 3.638, 11.144], [13.424, 9.553, 0.628], [13.537, 7.783, 7.624], [6.1, 1.325, 4.486], [12.473, 13.994, 1.302], [4.104, 13.983, 9.398], [5.066, 3.116, 3.366], [3.01, 9.348, 1.394], [3.595, 5.52, 1.419], [9.582, 4.709, 10.312], [12.475, 9.565, 4.33], [5.689, 10.357, 14.038], [14.252, 11.286, 8.335], [2.216, 9.173, 11.717], [2.692, 12.715, 13.403], [11.263, 12.845, 11.942], [13.277, 2.871, 5.098], [10.963, 6.976, 1.725], [8.373, 13.459, 2.011], [6.064, 5.886, 10.877], [11.362, 14.047, 6.721], [7.013, 4.457, 2.566], [5.723, 10.927, 11.751], [3.013, 2.392, 7.115], [2.716, 7.195, 8.765], [0.999, 11.988, 2.919], [5.725, 2.951, 9.477], [8.667, 0.778, 8.972], [10.12, 6.028, 3.686], [12.264, 6.552, 6.076], [11.903, 10.856, 8.103], [11.78, 13.078, 3.324], [6.375, 11.738, 6.605], [9.432, 11.551, 12.563], [0.107, 0.539, 9.172], [5.532, 5.408, 6.82], [11.286, 7.339, 12.712], [13.597, 0.59, 12.841], [12.257, 7.507, 10.524], [2.981, 11.936, 9.398], [8.452, 8.437, 6.376], [8.795, 6.749, 8.05], [12.901, 11.147, 11.882], [8.667, 9.686, 3.168], [9.359, 10.102, 10.714], [5.776, 1.456, 0.6], [4.342, 8.776, 5.302], [6.246, 6.567, 3.164], [0.927, 10.364, 6.472], [0.626, 6.903, 13.749], [2.34, 2.702, 10.981], [8.57, 4.647, 13.794], [7.376, 7.646, 11.728], [6.414, 14.032, 13.636], [7.114, 1.831, 7.711], [9.294, 13.204, 5.92], [7.983, 11.645, 8.524], [6.55, 2.042, 11.4], [0.157, 14.288, 5.9], [14.34, 0.788, 2.229], [1.613, 8.224, 2.921], [2.451, 1.93, 3.423], [4.546, 12.808, 2.429], [11.698, 3.334, 0.599], [4.358, 6.348, 13.771]]}}, "run_times": ["melt and quench on a learned NEP in LAMMPS, and an anneal on PET-MAD-S 1.6, 6 runs (100 atoms): 773 to 1,845 s each on 4 vCPUs (AMD EPYC, Intel Xeon).", "r²SCAN+rVV10 relaxation in VASP, 6 runs (100 atoms): 464 to 2,314 s each on 16 vCPUs (AMD EPYC).", "r²SCAN response to a field in VASP, 4 runs (100 atoms): 1,613 to 2,755 s each on 16 vCPUs (AMD EPYC).", "r²SCAN+rVV10 force constants in VASP, 4 runs (100 atoms): 794 to 1,029 s each on 16 vCPUs (AMD EPYC).", "r²SCAN+rVV10 elastic constants in VASP, 6 runs (100 atoms): 873 to 2,203 s each on 16 vCPUs (AMD EPYC, Intel Xeon).", "HSE06 levels in VASP, 4 runs (100 atoms): 265 to 1,683 s each on 16 vCPUs (AMD EPYC).", "r²SCAN optical spectrum in VASP, 4 runs (100 atoms): 513 to 1,118 s each on 16 vCPUs (AMD EPYC)."]}